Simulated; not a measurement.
{"formula": "Sc2SeS2", "space_group": "Immm", "property": "point defect", "of": {"defect": "N on S's site"}, "method": {"name": "HSE06 supercell at one k-point, with the atoms held where r²SCAN left them after a search in PBEsol, and corrected for its size", "program": "VASP 6.6.1, with our DFT code for the band gap and the permittivities, and pydefect 0.10.1 for the correction", "known_error": "Only two deep acceptors' levels were checked, which were 0.06 and 0.13 eV deeper than measured; it binds localised holes less deeply than our study in r²SCAN, by up to 2 eV in the widest gaps."}, "notes": ["Charges from +3 to −1 were calculated, in a supercell of 50 atoms whose images lie 10.9 Å apart. There, at one mean-value k-point, away from Γ, VASP relaxed 19 defect structures with PBEsol, and then, with r²SCAN, the best at each charge that the defect held. A relaxation stops, often at its first step in the second functional, once it is predicted to gain under 4 meV more in the first or 8 meV in the second, and that gain is counted. One that runs out of steps may have up to 50 meV left. The size correction (after Kumagai and Oba) uses a static permittivity of 15 to 22 by axis.", "Only the nearest neighbours are listed, so longer bonds may be left out.", "The remaining notes are on the crystal's structure and ground state.", "The gap in r²SCAN is typically 20 to 30% too narrow, by our tests."], "caution": "Some of these results are doubtful; see the notes after them.", "structure": {"cell": {"a": 3.765, "b": 5.112, "c": 11.86}, "sites": [["Sc", "4i", 0, 0, 0.1631], ["Se", "2b", 0, 0.5, 0.5], ["S", "4j", 0.5, 0, 0.3098]], "relaxed_in": "r²SCAN", "starting_structure": "a calculated one, made by putting other elements into a structure from the Materials Project or the Crystallography Open Database and relaxing it with the learned potential PET-OMat"}, "values": {"host_band_gap_eV": 2.13, "stable_charges": null, "transition_levels": [{"charges": "+2/-1", "above_valence_band_eV": null, "below_conduction_band_eV": null}]}, "ground_state": {"method": "r²SCAN", "program": "our DFT code", "energy_above_hull_meV_per_atom": 13, "magnetic_order": "none"}, "notes_on_the_results": {"notes": ["VASP then ran HSE06 on four of the defect's structures and on the perfect cell, with the atoms held. Those are the states that were stable in r²SCAN or might become so, and the hybrid hasn't tested any other charge. The valence-band top is the perfect cell's highest level, moved by r²SCAN's step from its k-point to the true top, and the gap of 2.1 eV is HSE06's by our DFT code.", "The study in r²SCAN has these doubts. The closed shell at a charge of +1 came out unstable beside a stable open one, from whose structure it wasn't started. So a lower form or spin of it may have been missed, and its energy and levels aren't settled. The hybrid ran only on its structures, so a level beside a charge of +1 isn't settled here either.", "As the Fermi level rises through the gap, the defect's charge seems to go from +2 to −1. (+2/−1) isn't settled, and came out 0.21 eV above the valence-band top and 1.91 eV below the conduction-band bottom. It takes more than one electron at once (negative U), and there the charge +1 lies 0.30 eV higher and 0 lies 0.19 eV higher.", "Counting from the valence-band top, the study from r²SCAN's energies, in the same gap, has (+2/0) at 0.08 eV; (0/−1) at 0.15 eV. That study's energy at a charge of 0 isn't plain r²SCAN's, whose self-interaction tends to spread a carrier. The trapped hole's energy is taken from its orbital, as calculated in the same structure without that carrier. Not all of that study's levels are settled.", "At a charge of −1, it has 4 Sc at 2.12 to 2.15 Å, where S had 4 Sc at 2.57 Å, and lies 0.4 Å off the site. At a charge of +2, with one unpaired electron and 61% of the atoms' spin on one N, it has 1 S at 1.67 Å and 2 Sc at 2.11 to 2.14 Å, where S had 4 Sc at 2.57 Å (of which 2 Sc are now 3.48 to 4.54 Å away), and lies 1.9 Å off the site.", "That near the valence-band top, and at so high a charge, (+2/−1) may not lie in the gap at all, given the error of the correction for the cell's size."]}, "run_times": {"this_property": ["Our DFT code, r²SCAN single point (5 atoms, 72 k-points): 5 s on 4 vCPUs (AMD EPYC).", "Our DFT code, HSE06 single point with band energies (5 atoms, 72 k-points, bands at 3 k-points): 80 s on 16 vCPUs (AMD EPYC).", "Our DFT code, r²SCAN single point with band energies (5 atoms, 243 k-points, bands at 4 k-points): 9 s on 4 vCPUs (AMD EPYC).", "Our DFT code, r²SCAN DFPT Γ-point phonons, permittivity and Born charges with their ground state (5 atoms, 144 k-points, further k-points of its own for the field's response): 17 s on 16 vCPUs (AMD EPYC).", "pydefect, finite-size charge corrections, 31 runs: 1 to 4 s each on 4 vCPUs, summing to 87 s.", "Its runs, timed or not, include those on the perfect crystal, and the semilocal search for the defect's structures."]}}